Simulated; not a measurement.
{"formula": "Mo9O26", "space_group": "P2/c", "property": "a calculation that gave no result", "of": {"calculation": "the electrons' response", "settings": {"functional": "hse06"}}, "method": {"name": "the electrons' response in HSE06, for the crystal as relaxed in r²SCAN+U (U = 2.7 eV on Mo)", "program": "dft"}, "notes": ["The remaining notes are on the crystal's structure and ground state.", "r²SCAN+U can choose the wrong magnetic order, or give one to a crystal that really has none."], "caution": "The crystal's structure or ground state is in some doubt; see the notes after the results.", "structure": {"cell": {"a": 14.616, "b": 4.058, "c": 16.973, "beta": 95.32}, "sites": [["Mo", "2e", 0, 0.0827, 0.25], ["Mo", "4g", 0.1108, 0.0818, 0.9555], ["Mo", "4g", 0.221, 0.0858, 0.6613], ["Mo", "4g", 0.3345, 0.0872, 0.3671], ["Mo", "4g", 0.4526, 0.0916, 0.5819], ["O", "2a", 0, 0, 0], ["O", "2e", 0, 0.5007, 0.25], ["O", "4g", 0.0598, -0.0028, 0.3539], ["O", "4g", 0.1149, 0.011, 0.7059], ["O", "4g", 0.1146, 0.5007, 0.9578], ["O", "4g", 0.1728, 0.0096, 0.561], ["O", "4g", 0.2282, 0.4945, 0.164], ["O", "4g", 0.234, 0.004, 0.4181], ["O", "4g", 0.2877, 0.0132, 0.2674], ["O", "4g", 0.3396, 0.4925, 0.8711], ["O", "4g", 0.347, 0.0106, 0.623], ["O", "4g", 0.4208, 0.0024, 0.4705], ["O", "4g", 0.4538, 0.4876, 0.0777], ["O", "4g", 0.4604, 0.0111, 0.8359]], "relaxed_in": "r²SCAN+U (U = 2.7 eV on Mo)", "starting_structure": "a calculated one from the Materials Project"}, "ground_state": {"method": "r²SCAN+U", "program": "dft", "energy_above_hull_meV_per_atom": 0, "magnetic_order": "ferrimagnetic", "kind_of_order_is_decided_in_this_method": false}, "notes_on_the_results": {"notes": ["It was stopped before it finished.", "The remaining notes are on the crystal's structure and ground state.", "The magnetic order is undecided, since the lowest states are too close to rank with confidence.", "Where a spin is spread over several atoms, as here, the gap in r²SCAN+U was mostly from a tenth to nearly all of HSE06's in our tests."]}, "run_times": {"this_calculation": ["HSE06 single point (70 atoms, 8 k-points, spin-polarised): 80 min on 16 vCPUs (AMD EPYC).", "HSE06 DFPT permittivity and Born charges with their ground state, unfinished (70 atoms, 8 k-points, spin-polarised): 12 h on 32 vCPUs (Intel Xeon).", "Together these used 396 vCPU-hours."]}}